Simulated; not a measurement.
{"formula": "CaTiO3", "space_group": "Pm-3m", "property": "relaxed structure and ground state", "method": {"name": "r²SCAN+D3", "program": "dft", "in_general": "The crystal is relaxed with density functional theory in a plane-wave PAW code, using r²SCAN+D3, with spin. That is r²SCAN, a meta-GGA functional, with the D3(BJ) correction for dispersion forces. DFT starts from a learned potential's guess (PET-MAD or PET-OMat) where that lies near the starting structure, and from the starting structure too where the guess goes far. A few collinear magnetic orders are tried wherever a moment survives, and the relaxation keeps the starting symmetry unless such an order lowers it. All this is at 0 K, for perfectly ordered crystals, without zero-point energy, spin–orbit coupling or a Hubbard U. D3 adds an attraction between pairs of atoms, whose strength goes by their elements and their numbers of neighbours. It is used with Becke–Johnson damping and without its three-body term. D4 has one, but its pair terms differ too, since they depend on charges and have other fitted numbers. In the binding between layers, chains or molecules, that difference outweighed the triples in about half of 38 crystals that we compared. For some elements the pairs' strength can change abruptly with the number of neighbours, which put steps of up to 75 meV per atom in the energies of their measured crystals as we scaled the cells. Such steps turned up with Cr, Mn, Fe, Co, Ni, Ge, Mo, Tc, Ru, Pd, In, Sn, W, Re, Tl and Pb, though seldom with some of them."}, "structure": {"cell": {"a": 3.84}, "sites": [["Ca", "1a", 0, 0, 0], ["Ti", "1b", 0.5, 0.5, 0.5], ["O", "3c", 0, 0.5, 0.5]], "relaxed_in": "r²SCAN+D3", "starting_structure": "a calculated one from the Materials Project", "before_relaxation": {"space_group": "Pm-3m", "cell": {"a": 3.889}, "sites": [["Ca", "1a", 0, 0, 0], ["Ti", "1b", 0.5, 0.5, 0.5], ["O", "3c", 0, 0.5, 0.5]]}}, "values": {"volume_Å3_per_atom": 11.33, "density_g_per_cm3": 3.99, "formation_energy_eV_per_atom": -3.426, "band_gap_eV": 2.34, "least_direct_gap_eV": 2.81, "magnetic_order": "none"}, "notes_on_the_results": {"notes": ["Relaxed CaTiO₃: space group Pm-3m, 5 atoms in the primitive cell, 11.33 Å³ per atom, 3.99 g/cm³", "Neighbours: Ca has 12 O at 2.72 Å [CaO₁₂ cuboctahedron]. Ti has 6 O at 1.92 Å [TiO₆ octahedron]. O has 2 Ti at 1.92 Å (180° apart) and 4 Ca at 2.72 Å. The shortest Ca–Ti distance is 3.33 Å, Ca–Ca 3.84 Å and Ti–Ti 3.84 Å.", "Formation energy: −3.426 eV per atom, from fcc Ca (space group Fm-3m), ω-Ti (space group P6/mmm; r²SCAN+D3 puts this form 22 meV per atom lower than hcp Ti) and O₂ molecules.", "Magnetism: no moments survive from a start with parallel spins.", "Band gap (r²SCAN+D3): 2.34 eV, indirect, from R to Γ. The least direct gap is 2.81 eV, at Γ."], "on_the_method": {"caveats": ["At room temperature the crystal is orthorhombic, so a measurement may be of that form and not of this one."]}}, "run_times": {"this_calculation": ["r²SCAN+D3 single point, 2 runs (5 atoms): 3 s (256 k-points, spin-polarised) and 3 s (686 k-points) on 4 vCPUs (Intel Xeon).", "r²SCAN+D3 relaxation (5 atoms, 256 k-points, 5 steps): 5 s on 4 vCPUs (Intel Xeon).", "r²SCAN+D3 single point with band energies, 2 runs (5 atoms, 256 k-points): 4 s (bands at 16 k-points) and 5 s (bands at 72 k-points) on 4 vCPUs (Intel Xeon).", "s-dftd3, D3 dispersion energies at several volumes (5 atoms): 1 s on 4 vCPUs (AMD EPYC).", "Together these used 84 vCPU-seconds."]}}